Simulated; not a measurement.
{"formula": "Li2BeF4", "space_group": "R-3", "property": "lattice thermal conductivity", "of": {"temperature_K": 600}, "method": {"name": "the phonons' Boltzmann equation with three-phonon, four-phonon and isotope scattering, and wave-like tunnelling between branches, on forces from r²SCAN", "program": "The DFT code, phono3py 4.13 and FourPhonon 1.3, with our own scripts for the force constants", "known_error": "In our test of r²SCAN near 300 K on 7 crystals with such strongly damped phonons, it was typically a factor of 1.4 from the measured value, and mostly too low."}, "notes": ["The conductivity is a mean over directions, for the perfect lattice as it is at 0 K, whether or not that survives to this temperature.", "The force constants were fitted to the forces in 48 randomly displaced supercells, with Born charges found by perturbation theory with r²SCAN.", "The strongest bonds set the cubic forces' share, which says little of a loosely held atom.", "The carriers' medians are weighted by the heat that each mode carries, and that of the free path needn't be the product of the other two. These medians follow whichever modes still carry the heat, so more scattering can raise them.", "Branches are counted from the lowest at each wavevector.", "The phonons' mesh has 135 wavevectors, and a listed mode's share of the heat is that of all its equivalent wavevectors together. The modes nearest Γ also stand for the longer waves that the mesh misses, so their shares, and those of the lowest frequencies, depend on the mesh. The four-phonon rates are sampled at random, so the lifetime and share of a mode that is scattered mostly that way can be far off.", "Tunnelling between branches is in the conductivity, and is left out of the shares of the heat and of the medians.", "An element's sites are numbered in the order in which the structure lists them.", "Wavevectors q are in the reciprocal axes of the conventional cell. After ≡ comes the shortest equivalent one.", "The remaining notes are on the crystal's structure and ground state.", "The gap of a halide in r²SCAN is typically 25 to 35% too narrow, by our tests."], "caution": "Some of these results are doubtful; see the notes after them.", "structure": {"cell": {"a": 13.257, "c": 8.856}, "sites": [["Li", "18f", 0.0168, 0.2078, 0.0851], ["Li", "18f", 0.0209, 0.2148, 0.4183], ["Be", "18f", 0.0157, 0.2122, 0.7504], ["F", "18f", 0.0057, 0.3237, 0.7512], ["F", "18f", 0.0762, 0.2046, 0.8963], ["F", "18f", 0.0827, 0.21, 0.6067], ["F", "18f", 0.1055, 0.2158, 0.2521]], "relaxed_in": "r²SCAN", "starting_structure": "a measured one from the Crystallography Open Database"}, "values": {"conductivity_W_per_m_K": 2.1, "conductivity_by_axis_W_per_m_K": {"a": 1.9, "b": 1.9, "c": 2.3}, "isotopically_pure_conductivity_W_per_m_K": 2.1, "conductivity_in_100_nm_grains_W_per_m_K": 1.9, "conductivity_by_axis_within_one_100_nm_grain_W_per_m_K": {"a": 1.8, "b": 1.8, "c": 2.2}, "frequency_below_which_heat_is_carried_in_100_nm_grains_cm-1": {"50%": 57, "90%": 215}, "percent_of_heat_by_the_lowest_three_branches_in_100_nm_grains": 67, "lattice_thermal_diffusivity_mm2_per_s": 0.58, "isochoric_heat_capacity_MJ_per_m3_K": 3.52, "heat_carriers": {"median_free_path_nm": 11, "median_speed_km_per_s": 2.7, "median_lifetime_ps": 3.5, "percent_of_heat_capacity_that_carries_half_the_heat": 0.57}, "frequency_below_which_heat_is_carried_cm-1": {"50%": 55, "90%": 187}, "percent_of_heat_by_frequency_cm-1": {"0 to 50": 40, "50 to 100": 37, "100 to 150": 9, "150 to 200": 4, "200 to 250": 1, "250 to 300": 2, "300 to 350": 2, "over 350": 4}, "percent_of_heat_by_branch": {"1": 28, "2": 31, "3": 11, "4": 2, "5": 1, "6": 1, "7 to 126": 24}, "modes_that_carry_the_most_heat": [{"branch": 1, "at": "q = (1/3, 0, 0)", "equivalent_wavevectors": 6, "frequency_cm-1": 26, "speed_km_per_s": 2.7, "lifetime_ps": 12, "percent_of_heat": 6.5}, {"branch": 2, "at": "q = (1/3, 0, 0)", "equivalent_wavevectors": 6, "frequency_cm-1": 27, "speed_km_per_s": 2.8, "lifetime_ps": 10, "percent_of_heat": 5.8}, {"branch": 2, "at": "q = (0, 1/3, 1/5)", "equivalent_wavevectors": 6, "frequency_cm-1": 42, "speed_km_per_s": 3.2, "lifetime_ps": 7.1, "percent_of_heat": 4.2}, {"branch": 3, "at": "q = (1/3, 0, 0)", "equivalent_wavevectors": 6, "frequency_cm-1": 55, "speed_km_per_s": 5.0, "lifetime_ps": 2.3, "percent_of_heat": 4.2}, {"branch": 2, "at": "q = (1/3, 0, 1/5)", "equivalent_wavevectors": 6, "frequency_cm-1": 41, "speed_km_per_s": 3.2, "lifetime_ps": 6.6, "percent_of_heat": 3.9}, {"branch": 1, "at": "q = (0, 1/3, 1/5)", "equivalent_wavevectors": 6, "frequency_cm-1": 34, "speed_km_per_s": 2.8, "lifetime_ps": 8.4, "percent_of_heat": 3.8}, {"branch": 1, "at": "q = (1/3, 0, 1/5)", "equivalent_wavevectors": 6, "frequency_cm-1": 33, "speed_km_per_s": 2.7, "lifetime_ps": 7.4, "percent_of_heat": 3.2}, {"branch": 3, "at": "q = (0, 0, 1/5)", "equivalent_wavevectors": 2, "frequency_cm-1": 51, "speed_km_per_s": 6.3, "lifetime_ps": 4.2, "percent_of_heat": 3.1}], "heat_capacity_weighted_anharmonic_linewidth_percent_of_frequency": 6.1, "that_linewidth_without_four_phonon_scattering_percent": 3.2, "cubic_forces_at_classical_thermal_displacements_percent_of_harmonic": 30, "four_phonon_percent_of_heat_carrying_phonons_scattering": 31, "tunnelling_percent_of_conductivity": 46}, "ground_state": {"method": "r²SCAN", "program": "dft", "energy_above_hull_meV_per_atom": 0, "magnetic_order": "none"}, "notes_on_the_results": {"notes": ["The conductivity would be 32% higher without four-phonon scattering, and unchanged in the relaxation-time approximation.", "Our own correction for the longest sound waves, which phono3py's mesh samples poorly, gives 9% of the conductivity.", "The grains' walls are taken to scatter every phonon. The conductivity in grains includes 0.94 W/(m K) of tunnelling, which was calculated again with the walls' scattering added to the modes' widths. The values by axis within one grain include tunnelling.", "Tunnelling isn't calculated again for the mean values without four-phonon scattering and with one isotope of each element, but is held at 0.94 W/(m K).", "By the fitted force constants, the lowest optical mode at Γ is 67 cm⁻¹, moving the atoms mostly perpendicular to c, with 88% of its kinetic energy on F (26% on F3 and 22% on F2); and the lowest mode of the waves that double the cell, at q = (0, 1/2, 1) ≡ (1/2, 1/2, 0), is 48 cm⁻¹, moving the atoms mostly perpendicular to c, with 79% of its kinetic energy on F (22% on F3 and 20% on F4) and 12% on Li. A mode can be low because its atoms are heavy, so these shares needn't show which atom is held most loosely.", "At 600 K its phonons are strongly damped. Heat then also shifts their frequencies, which is left out, and can change the value by a third or more.", "A separate calculation of its harmonic spectrum, by frozen waves, found no imaginary mode at its own wavevectors."]}, "run_times": {"this_property": ["Drawing of randomly displaced supercells: 5 s on 4 vCPUs (AMD EPYC).", "r²SCAN single point, 52 runs: from 7 s (168 atoms, 2 k-points) to 44 s (210 atoms, 2×2×2 k-mesh) on 16 vCPUs (AMD EPYC), summing to 13 min.", "r²SCAN DFPT permittivity and Born charges with their ground state (42 atoms, 3×3×3 k-mesh, further k-points of its own for the field's response): 17 s on 16 vCPUs (AMD EPYC).", "phono3py and FourPhonon, phonon Boltzmann transport with three-phonon scattering and randomly sampled four-phonon processes, after a fit of force constants to given forces (42 atoms, 135 three-phonon q-points): 16 min on 16 vCPUs (AMD EPYC).", "Together these used 7.9 vCPU-hours."]}}